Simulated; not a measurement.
{"formula": "La6RhIr2Pd", "space_group": "R3", "property": "Bader charges", "method": {"name": "r²SCAN, with Bader's analysis of the density", "program": "our DFT code", "known_error": "In our tests on over 100 crystals, our DFT code's and VASP's mean charges of an element differed by 0.01 e in the median, and by about 0.3 e at most, in perchlorates, where our DFT code's match a calculation with all the electrons."}, "notes": ["A Bader charge is not an oxidation state: in a salt it's usually smaller, and in an alloy it also counts how the atoms share the space.", "Our own script averages the atoms' charges, and gives any maximum of the density on a bond between two like atoms of a non-metal or metalloid to those atoms.", "Electrons between the atoms, as in an electride, count as an atom's unless the density has a maximum there.", "The values leave out spin–orbit coupling."], "structure": {"cell": {"a": 7.241, "c": 20.041}, "sites": [["La", "9b", 0.0007, 0.6552, 0], ["La", "9b", 0.0085, 0.3378, 0.5031], ["Rh", "3a", 0, 0, 0.5862], ["Ir", "3a", 0, 0, 0.2483], ["Ir", "3a", 0, 0, 0.7513], ["Pd", "3a", 0, 0, 0.0866]], "relaxed_in": "r²SCAN", "starting_structure": "a calculated one from the Alexandria database"}, "values": {"mean_charges_e": {"La": 1.21, "Rh": -1.74, "Ir": -1.99, "Pd": -1.52}, "mean_basin_volumes_Å3": {"La": 28.2, "Rh": 31.9, "Ir": 34.7, "Pd": 32.6}}, "ground_state": {"method": "r²SCAN", "program": "our DFT code", "energy_above_hull_meV_per_atom": 42, "magnetic_order": "none"}, "run_times": {"this_property": ["Our DFT code, r²SCAN single point with Bader charges (10 atoms, 7×7×7 k-mesh): 19 s on 16 vCPUs (AMD EPYC)."]}}